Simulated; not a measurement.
{"formula": "La5Si2P2", "space_group": "Cmce", "property": "magnetic ordering temperature, exchange couplings and magnons", "method": {"name": "r²SCAN linear response, with a classical Monte Carlo", "program": "The DFT code and UppASD 6.0.2"}, "notes": ["The spins are turned slightly, with all the electrons free to relax, and the energy is mapped on E = −Σ J e·e over pairs of unit vectors, so a positive J favours parallel spins.", "The Curie–Weiss temperature is much rougher than an ordering temperature, and can have the wrong sign where couplings compete.", "A coupling's neighbours are the number of such pairs that an atom of its first site has, on average.", "An element's sites are numbered as they come in the structure."], "caution": "Some of these results are doubtful; see the notes after them.", "values": {"curie_temperature_K": 9.7, "mean_field_temperature_K": 16, "curie_weiss_temperature_K": 16, "model_keeps_the_order": true, "magnon_bandwidth_meV": 25, "mean_spins_with_what_they_induce_μB": {"La1": 0.66}, "chief_couplings": [{"pair": "La1–La1", "distance_Å": 5.64, "neighbours": 4, "J_meV": 0.91}, {"pair": "La1–La1", "distance_Å": 7.92, "neighbours": 2, "J_meV": -0.28}, {"pair": "La1–La1", "distance_Å": 8.04, "neighbours": 2, "J_meV": 0.23}, {"pair": "La1–La1", "distance_Å": 11.66, "neighbours": 8, "J_meV": -0.11}, {"pair": "La1–La1", "distance_Å": 11.72, "neighbours": 4, "J_meV": 0.42}, {"pair": "La1–La1", "distance_Å": 11.72, "neighbours": 4, "J_meV": 0.03}, {"pair": "La1–La1", "distance_Å": 12.69, "neighbours": 4, "J_meV": -0.19}, {"pair": "La1–La1", "distance_Å": 15.85, "neighbours": 2, "J_meV": 0.47}]}, "structure": {"cell": {"a": 15.098, "b": 7.925, "c": 8.039}, "sites": [["La", "4a", 0, 0, 0], ["La", "16g", 0.1428, 0.1762, 0.3305], ["Si", "8f", 0, 0.1107, 0.6109], ["P", "8d", 0.2, 0, 0]], "relaxed_in": "r²SCAN+rVV10", "starting_structure": "a calculated one from the Alexandria database"}, "ground_state": {"method": "r²SCAN+rVV10", "program": "dft", "energy_above_hull_meV_per_atom": 14, "magnetic_order": "ferromagnetic", "kind_of_order_is_decided_in_this_method": false}, "notes_on_the_results": {"notes": ["No d or f shell in it has a moment of over 0.25 μB, so the model takes the atoms with the largest moments for its spins. Such moments needn't act as rigid spins, so its temperatures may be far off.", "In this calculation it is a metal.", "All of one atom's couplings add up to: La1 +4.07 meV. The model fades them out between 12 and 24 Å, and each sum is of the faded ones, though the chief couplings are given whole.", "In the model this order is stable against every small turn, so no spiral, canting or other order lies lower. But the DFT code, with all the couplings that its k-mesh gives and none faded out, warned that the order is unstable. So it is doubtful that the order holds, though the model keeps it.", "Moments this small change their size as they turn, which the model leaves out, so the temperatures may be wrong by a factor of two or more. Couplings that oppose this order cancel 47% of those that favour it. The Monte Carlo's figure is sensitive to errors in that share.", "The magnons are from linear spin-wave theory without anisotropy, and the stiffness D of ħω = Dq² is 80 meV Å², the geometric mean of three principal values that run from 55 to 110. That is an exchange stiffness A of 0.09 pJ/m. But the long waves depend too much on distant couplings for that to be given as a value. The higher magnons would be broadened by the electrons' spin flips. The model holds these small moments at a fixed size, so its magnons may be far off.", "The response is on a k-mesh of 300 points, with a smearing of 0.1 eV.", "A metal's distant couplings converge slowly. In our test on 142 metals of up to 16 atoms, by the force theorem, a k-mesh 1.5 times as fine, with the couplings faded out by 36 Å, changed the mean-field temperature by a median 1%. It changed those stiffnesses and magnon speeds that we would give as values by a median 3%, and one in ten by over 14%, and it reversed the order's stability against small turns in 9 of the metals.", "The remaining notes are on the crystal's structure and ground state.", "The magnetic order is undecided, since the lowest states are too close to rank with confidence. DFT often gives a metal weak moments that the real one lacks, so this one's may not be real."]}, "run_times": {"this_property": ["r²SCAN single point (18 atoms, 36 k-points, spin-polarised, light settings): 32 s on 4 vCPUs (AMD EPYC).", "r²SCAN single point with exchange couplings (18 atoms, 300 k-points, spin-polarised): 16 min on 60 vCPUs (Intel Xeon).", "UppASD, classical Heisenberg Monte Carlo temperature scan with the model's ground state and spin waves (2 spins and 244 couplings per cell, supercells of some thousands of spins): 4.9 min on 2 vCPUs (AMD EPYC).", "Together these used 16 vCPU-hours."]}}